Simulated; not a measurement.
{"formula": "TiNb2Rh9", "space_group": "P4/mmm", "property": "orbital make-up of the electronic states", "method": {"name": "r²SCAN, with Löwdin's projections of the states", "program": "our DFT code", "known_error": "In our tests on 61 crystals, our DFT code and VASP agreed within 0.05 eV on a centre and 1 point on a share nine times in ten, but another choice of orbitals often changes a share by 10 to 60% of itself, and typically moves a centre by 0.1 eV, or by 0.3 for an early metal's d and 0.7 for a metal's p."}, "notes": ["Our DFT code projects the states on free atoms' orbitals, made orthogonal by Löwdin's method, and our own script averages over energy, so counts and shares are approximate.", "A shell's centre is the mean energy of the middle 80% of its filled states, over all its element's atoms, and its marks are the means around their 10% and 90% points. Its count includes its share of the bonds, so a formally empty shell has one too.", "Energies are from the Fermi level, and states are counted down to −12 eV, or −17 for Ti 3d and Nb 4d. A shell may have gaps between its marks, so its centre is a mean and needn't be a level. Weight in a distant band can pull a mark far out, and the centre too.", "Densities of states are of both spins, and are converged to about 5%, except beside narrow peaks and in dips. Those at the Fermi level are averaged over about 0.1 eV, so beside a steep edge they take in its tail.", "The rest of the states lies in shells that aren't named, such as most elements' outer s, or in no orbital, as between the atoms. Most metals' empty p shells aren't projected on, so their neighbours' counts and shares take in part of that weight."], "values": {"filled_shells": {"Ti 3d": {"electrons_per_atom": 2.7, "centre_eV": -2.4, "lower_mark_eV": -4.8, "upper_mark_eV": -0.5}, "Nb 4d": {"electrons_per_atom": 4.0, "centre_eV": -3.21, "lower_mark_eV": -5.4, "upper_mark_eV": -0.7}, "Rh 4d": {"electrons_per_atom": 8.2, "centre_eV": -2.96, "lower_mark_eV": -5.1, "upper_mark_eV": -0.9}}, "states_at_the_fermi_level_per_eV_per_atom": 0.53, "mean_states_per_eV_per_atom_in_ranges_from_the_fermi_level": {"−1.5 to 0 eV": 1.11, "−0.3 to 0 eV": 0.62, "0 to 0.3 eV": 0.52, "0 to 1.5 eV": 0.62}, "shares_at_the_fermi_level_percent": {"Rh 4d": 72, "Nb 4d": 9, "Ti 3d": 5, "the rest": 13}, "states_at_the_fermi_level_per_eV_per_atom_of_its_element": {"Ti 3d": 0.35, "Nb 4d": 0.3, "Rh 4d": 0.51}}, "structure": {"cell": {"a": 3.852, "c": 11.549}, "sites": [["Ti", "1a", 0, 0, 0], ["Nb", "2g", 0, 0, 0.3305], ["Rh", "1c", 0.5, 0.5, 0], ["Rh", "2e", 0, 0.5, 0.5], ["Rh", "2h", 0.5, 0.5, 0.3329], ["Rh", "4i", 0, 0.5, 0.1651]], "relaxed_in": "r²SCAN", "starting_structure": "a calculated one from the Alexandria database"}, "ground_state": {"method": "r²SCAN", "program": "our DFT code", "energy_above_hull_meV_per_atom": 0, "magnetic_order": "none"}, "notes_on_the_results": {"notes": ["Within 1.5 eV of the Fermi level the density of states, per eV and atom and averaged over about 0.1 eV, is highest (1.66) at −1.40 eV. Within 1.5 eV of the Fermi level it is lowest (0.26) at +1.05 eV."]}, "run_times": {"this_property": ["Our DFT code, r²SCAN single point with density of states (12 atoms, 243 k-points, 1,734-point k-mesh for the density of states): 19 s on 16 vCPUs (AMD EPYC)."]}}